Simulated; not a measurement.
{"formula": "LaPtGa5", "space_group": "P4/mmm", "property": "relaxed structure and formation energy", "method": {"name": "r²SCAN", "program": "dft", "known_error": "On alloys and other crystals with few anions or none in our tests, it missed measured formation enthalpies by 0.05 eV per atom and volumes by 1.5% on average. Its competing phases and elements may have used any of our builds. Put on one zero, their energies agreed within 0.13 meV per atom in nine of ten, but about one magnetic run in fifty ended in another state."}, "notes": ["A learned potential took the relaxation's first steps, and DFT finished it. No distortion of lower symmetry was looked for, except any that an order of spins or orbitals brings, so the crystal may be unstable against one.", "The values with spin–orbit coupling rest on a further run, with no atom moved. All the others leave it out.", "The hull is built from a list of measured and predicted phases of these elements, in the same method. Most of those were relaxed by a learned potential and then loosely by DFT, which in a few left the potential's cell as it was.", "In our tests the cohesive energies of 22 transition metals missed by 0.4 eV per atom on average, and a compound carries its elements' errors in proportion.", "The states at the Fermi level are averaged over about 0.1 eV.", "A label such as Ga1 counts that element's sites, in the structure's order.", "The formation energy is relative to double hcp La, fcc Pt and α-Ga.", "Our list of phases has no other structure of this formula, so none was compared."], "structure": {"cell": {"a": 4.441, "c": 7.029}, "sites": [["La", "1a", 0, 0, 0], ["Pt", "1b", 0, 0, 0.5], ["Ga", "1c", 0.5, 0.5, 0], ["Ga", "4i", 0, 0.5, 0.3072]], "relaxed_in": "r²SCAN", "before_relaxation": {"source": "a calculated one from the Alexandria database", "space_group": "P4/mmm", "cell": {"a": 4.484, "c": 7.037}, "sites": [["La", "1a", 0, 0, 0], ["Pt", "1b", 0, 0, 0.5], ["Ga", "1c", 0.5, 0.5, 0], ["Ga", "4i", 0, 0.5, 0.3041]]}}, "values": {"formation_energy_eV_per_atom": -0.603, "energy_above_hull_meV_per_atom": 110, "cohesive_energy_eV_per_atom": 4.0, "band_gap_eV": 0.0, "states_at_fermi_level_per_eV_per_atom": 0.39, "unenhanced_sommerfeld_coefficient_mJ_per_K2_per_mol_of_atoms": 0.91, "density_g_per_cm3": 8.18, "volume_Å3_per_atom": 19.8, "magnetic_order": "none", "formation_energy_with_spin_orbit_eV_per_atom": -0.599, "band_gap_with_spin_orbit_eV": 0.0, "states_at_fermi_level_with_spin_orbit_per_eV_per_atom": 0.4, "dimensions_of_bonding": 3, "is_polar": false, "nearest_neighbours_Å": {"Pt–Ga": 2.6, "Ga–Ga": 2.71, "La–Ga": 3.1}, "neighbours": {"La": "12 Ga (8 at 3.10 and 4 at 3.14 Å) and 2 Pt at 3.51 Å", "Pt": "8 Ga at 2.60 Å and 2 La at 3.51 Å", "Ga1": "8 Ga at 3.10 Å and 4 La at 3.14 Å [cuboctahedron]", "Ga2": "2 Pt at 2.60 Å, 7 Ga (1 at 2.71, 2 at 3.10 and 4 at 3.14 Å) and 2 La at 3.10 Å"}, "lowest_mixture_of_other_formulas": [{"formula": "LaPtGa6", "space_group": "P4/mmm", "share_of_atoms": 0.762, "formation_energy_eV_per_atom": -0.648, "structure_is_by_analogy": true}, {"formula": "LaPtGa3", "space_group": "Cmcm", "share_of_atoms": 0.238, "formation_energy_eV_per_atom": -0.922, "structure_is_by_analogy": true}], "energy_above_that_mixture_meV_per_atom": 110}, "notes_on_the_results": {"notes": ["No moments survive from a start with parallel spins."]}, "run_times": {"relaxation_and_ground_state": ["The learned potential PET-MAD, first guess at the structure, which DFT may not use (7 atoms): 16 s on 4 vCPUs (AMD EPYC).", "r²SCAN single point, 4 runs (7 atoms): from 7 s (256 k-points, light settings) to 11 s (256 k-points, spin-polarised, light settings) on 4 vCPUs (Intel Xeon), summing to 39 s.", "r²SCAN relaxation (7 atoms, 294 k-points, 5 steps): 12 s on 4 vCPUs (Intel Xeon).", "r²SCAN relaxation (7 atoms, 640 k-points, 5 steps): 17 s on 16 vCPUs (Intel Xeon).", "r²SCAN single point with band energies (7 atoms, 384 k-points, bands at 165 k-points): 15 s on 4 vCPUs (Intel Xeon).", "r²SCAN single point with density of states (7 atoms, 128 k-points, 1,024-point k-mesh for the density of states): 9 s on 4 vCPUs (Intel Xeon).", "r²SCAN+SOC single point with density of states (7 atoms, 128 k-points, 1,024-point k-mesh for the density of states): 17 s on 16 vCPUs (Intel Xeon).", "Together these used 15 vCPU-minutes."]}}